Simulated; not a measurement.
{"formula": "Ti3WMo2B4", "space_group": "Amm2", "property": "electric field gradients and quadrupole couplings", "method": {"name": "r²SCAN", "program": "dft", "known_error": "In our tests on 74 crystals, 83 quadrupole couplings of various elements lay typically 10% from the measured ones, and within 25% four times in five, though small ones can be far off."}, "notes": ["The gradients are for atoms at rest. Vzz is the tensor's principal value of largest size. A coupling is the size of eQVzz/h, for the isotope's tabulated quadrupole moment Q (Stone, IAEA, INDC(NDS)-0833, 2021). A site's number counts its element's sites in the structure's order.", "Spin–orbit coupling is left out, which can move the gradients at and beside W. In our tests it moved some heavy elements' by next to nothing, and Bi's in Bi₂Se₃ by over half.", "We haven't compared a gradient at W with measurement, so the known error doesn't cover it."], "caution": "Some of these results are doubtful; see the notes after them.", "values": {"sites": {"Ti1": {"Vzz_1e21_V_per_m2": 1.46, "asymmetry": 0.92, "isotope": "49Ti", "quadrupole_coupling_size_MHz": 8.71, "highest_NQR_line_MHz": 1.7}, "Ti2": {"Vzz_1e21_V_per_m2": 0.69, "asymmetry": 0.34, "isotope": "49Ti", "quadrupole_coupling_size_MHz": 4.15, "highest_NQR_line_MHz": 0.878}, "W": {"Vzz_1e21_V_per_m2": -6.08, "asymmetry": 0.6}, "Mo": {"Vzz_1e21_V_per_m2": -3.54, "asymmetry": 0.13, "isotope": "95Mo", "quadrupole_coupling_size_MHz": 1.88, "highest_NQR_line_MHz": 0.563}, "B1": {"Vzz_1e21_V_per_m2": 0.11, "asymmetry": 0.07, "Vzz_axis": "along a", "isotope": "11B", "quadrupole_coupling_size_MHz": 0.104, "highest_NQR_line_MHz": 0.052}, "B2": {"Vzz_1e21_V_per_m2": 0.07, "asymmetry": 0.62, "Vzz_axis": "along a", "isotope": "11B", "quadrupole_coupling_size_MHz": 0.07, "highest_NQR_line_MHz": 0.037}, "B3": {"Vzz_1e21_V_per_m2": -0.19, "asymmetry": 0.22, "Vzz_axis": "along c", "isotope": "11B", "quadrupole_coupling_size_MHz": 0.182, "highest_NQR_line_MHz": 0.092}}}, "structure": {"cell": {"a": 3.155, "b": 8.444, "c": 8.477}, "sites": [["Ti", "2a", 0, 0, 0], ["Ti", "4e", 0.5, 0.2482, 0.0757], ["W", "2a", 0, 0, 0.6469], ["Mo", "4d", 0, 0.1766, 0.3265], ["B", "2b", 0.5, 0, 0.2179], ["B", "2b", 0.5, 0, 0.4362], ["B", "4e", 0.5, 0.1083, 0.8238]], "relaxed_in": "r²SCAN", "starting_structure": "a calculated one, made by putting other elements into a structure from the Materials Project or the Crystallography Open Database and relaxing it with the learned potential PET-OMat"}, "ground_state": {"method": "r²SCAN", "program": "dft", "energy_above_hull_meV_per_atom": 37, "magnetic_order": "none"}, "notes_on_the_results": {"notes": ["By Löwdin's projections, B1's p orbital along the axis of Vzz holds 0.89 electrons, and the two across it 0.91 each on average; B2's p orbital along the axis of Vzz holds 0.90 electrons, and the two across it 0.90 each on average; B3's p orbital along the axis of Vzz holds 0.96 electrons, and the two across it 0.89 each on average. These counts move charge from anions to cations, so they compare only between sites with like neighbours, and to about 0.03 electron. In our tests an imbalance of under 0.2 electron followed the gradient poorly.", "At Ti1, Ti2, W and Mo, a coarser mesh of k-points may change the gradient by up to a quarter, or by 0.04 × 10²¹ V/m² where it is small.", "Where the asymmetry is near 1, Vzz's sign and axis say little."]}, "run_times": {"this_property": ["r²SCAN single point with electric field gradients, 2 runs (10 atoms): 19 s (1,620 k-points) and 30 s (3,528 k-points) on 16 vCPUs (AMD EPYC).", "r²SCAN single point (10 atoms, 800 k-points): 45 s on 4 vCPUs (AMD EPYC).", "Together these used 16 vCPU-minutes."]}}